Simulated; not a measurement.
{"formula": "BiCrTeO6", "space_group": "P-31c", "property": "lattice thermal conductivity", "of": {"temperature_K": 600}, "method": {"name": "the phonons' Boltzmann equation with three-phonon, four-phonon and isotope scattering but none by spins, and wave-like tunnelling between branches, on forces from r²SCAN+U", "program": "The DFT code, phono3py 4.13 and FourPhonon 1.3, with our own scripts for the force constants", "known_error": "In our test of r²SCAN near 300 K on 44 crystals that are bonded in three dimensions, it lay typically 13% above single crystals' measured values and 50% above polycrystals', and one in ten was off by a factor of 2. None of those was a metal or a magnet, or held hydrogen."}, "notes": ["The crystal is taken as perfectly ordered, and any mixing of its elements on one kind of site, as in a solid solution, would usually lower the conductivity, and greatly if their masses differ widely.", "The conductivity is a mean over directions, for the perfect lattice as it is at 0 K, whether or not that survives to this temperature.", "The force constants were fitted to the forces in 40 randomly displaced supercells, with Born charges found by perturbation theory with PBEsol+U, on the crystal as relaxed in that, with a U of 2.8 eV on Cr.", "The strongest bonds set the cubic forces' share, which says little of a loosely held atom.", "The carriers' medians are weighted by the heat that each mode carries, and that of the free path needn't be the product of the other two. These medians follow whichever modes still carry the heat, so more scattering can raise them.", "Branches are counted from the lowest at each wavevector.", "The phonons' mesh has 405 wavevectors, and a listed mode's share of the heat is that of all its equivalent wavevectors together. The modes nearest Γ also stand for the longer waves that the mesh misses, so their shares, and those of the lowest frequencies, depend on the mesh.", "Tunnelling between branches is in the conductivity, and is left out of the shares of the heat and of the medians.", "The heat capacity and the diffusivity too are the vibrations' alone.", "Wavevectors q are in the reciprocal axes of the conventional cell.", "The vibrations are calculated without spin–orbit coupling, which can shift them with such heavy atoms.", "The remaining notes are on the crystal's structure and ground state.", "In our tests on oxides, the gap in r²SCAN with a U missed measured ones by 0.5 eV on average, and was about as often too wide as too narrow.", "With spin–orbit coupling a gap in r²SCAN+U is usually too narrow, so it needn't be nearer the real one than the gap without.", "r²SCAN+U can choose the wrong magnetic order, or give one to a crystal that really has none."], "caution": "The crystal's structure or ground state is in some doubt; see the notes after the results.", "values": {"conductivity_W_per_m_K": 3.3, "conductivity_by_axis_W_per_m_K": {"a": 3.6, "b": 3.6, "c": 2.7}, "isotopically_pure_conductivity_W_per_m_K": 3.3, "conductivity_in_100_nm_grains_W_per_m_K": 2.8, "conductivity_by_axis_within_one_100_nm_grain_W_per_m_K": {"a": 3.1, "b": 3.1, "c": 2.3}, "frequency_below_which_heat_is_carried_in_100_nm_grains_cm-1": {"50%": 89, "90%": 364}, "percent_of_heat_by_the_lowest_three_branches_in_100_nm_grains": 43, "lattice_thermal_diffusivity_mm2_per_s": 1.1, "isochoric_heat_capacity_MJ_per_m3_K": 2.97, "heat_carriers": {"median_free_path_nm": 8.3, "median_speed_km_per_s": 2.4, "median_lifetime_ps": 4.4, "percent_of_heat_capacity_that_carries_half_the_heat": 1.9}, "frequency_below_which_heat_is_carried_cm-1": {"50%": 68, "90%": 339}, "percent_of_heat_by_frequency_cm-1": {"0 to 100": 60, "100 to 200": 17, "200 to 300": 7, "300 to 400": 8, "400 to 500": 1, "500 to 600": 3, "over 600": 3}, "percent_of_heat_by_branch": {"1": 19, "2": 16, "3": 16, "4": 2, "5": 5, "6": 2, "7 to 54": 40}, "modes_that_carry_the_most_heat": [{"branch": 3, "at": "q = (1/9, 0, 0)", "equivalent_wavevectors": 6, "frequency_cm-1": 51, "speed_km_per_s": 5.7, "lifetime_ps": 10, "percent_of_heat": 5.9}, {"branch": 1, "at": "q = (1/9, 0, 1/5)", "equivalent_wavevectors": 12, "frequency_cm-1": 31, "speed_km_per_s": 2.7, "lifetime_ps": 24, "percent_of_heat": 5.2}, {"branch": 3, "at": "q = (1/9, 0, 1/5)", "equivalent_wavevectors": 12, "frequency_cm-1": 60, "speed_km_per_s": 5.0, "lifetime_ps": 6.9, "percent_of_heat": 5.1}, {"branch": 2, "at": "q = (1/9, 0, 1/5)", "equivalent_wavevectors": 12, "frequency_cm-1": 33, "speed_km_per_s": 3.2, "lifetime_ps": 14, "percent_of_heat": 4.0}, {"branch": 1, "at": "q = (1/9, 0, 0)", "equivalent_wavevectors": 6, "frequency_cm-1": 22, "speed_km_per_s": 2.4, "lifetime_ps": 26, "percent_of_heat": 2.6}, {"branch": 2, "at": "q = (1/9, 0, 0)", "equivalent_wavevectors": 6, "frequency_cm-1": 29, "speed_km_per_s": 3.4, "lifetime_ps": 11, "percent_of_heat": 2.3}, {"branch": 3, "at": "q = (0, 0, 1/5)", "equivalent_wavevectors": 2, "frequency_cm-1": 34, "speed_km_per_s": 4.9, "lifetime_ps": 18, "percent_of_heat": 2.3}, {"branch": 1, "at": "q = (1/9, 0, 2/5)", "equivalent_wavevectors": 12, "frequency_cm-1": 43, "speed_km_per_s": 2.4, "lifetime_ps": 15, "percent_of_heat": 2.0}], "heat_capacity_weighted_anharmonic_linewidth_percent_of_frequency": 2.5, "cubic_forces_at_classical_thermal_displacements_percent_of_harmonic": 19, "four_phonon_percent_of_heat_carrying_phonons_scattering": 14, "tunnelling_percent_of_conductivity": 16}, "structure": {"cell": {"a": 5.179, "c": 9.972}, "sites": [["Bi", "2b", 0, 0, 0], ["Cr", "2c", "1/3", "2/3", 0.25], ["Te", "2d", "2/3", "1/3", 0.25], ["O", "12i", 0.008, 0.3732, 0.6426]], "relaxed_in": "r²SCAN+U (U = 1 eV on Cr)", "starting_structure": "a calculated one from the Materials Project"}, "ground_state": {"method": "r²SCAN+U", "program": "dft", "energy_above_hull_meV_per_atom": 0, "magnetic_order": "antiferromagnetic"}, "notes_on_the_results": {"notes": ["The forces are those of the antiferromagnetic state that was calculated, at 0 K. Its spins then have less symmetry than the crystal, so the fit averages the force constants over their domains, and misses the harmonic forces by 1.4%. Heat that the spins carry is left out, and so is their scattering of phonons. That scattering would lower the lattice's part, above all where the spins are disordered. In our test at 300 K, MnF₂, MnO and MnTe, and NiO and Fe₂O₃ with a U, came out at 0.7 to 1.4 times their measured conductivities, but Cr₂O₃ at 3.4 times.", "The conductivity would be 16% higher without four-phonon scattering, and unchanged in the relaxation-time approximation.", "Our own correction for the longest sound waves, which phono3py's mesh samples poorly, gives 10% of the conductivity.", "The grains' walls are taken to scatter every phonon. The conductivity in grains includes 0.52 W/(m K) of tunnelling, which was calculated again with the walls' scattering added to the modes' widths. The values by axis within one grain include tunnelling.", "Tunnelling isn't calculated again for the mean values without four-phonon scattering and with one isotope of each element, but is held at 0.52 W/(m K).", "By the fitted force constants, the lowest optical mode at Γ is 77 cm⁻¹, moving the atoms mostly perpendicular to c, with 99% of its kinetic energy on Bi; and the lowest mode of the waves that double the cell, at M, is 48 cm⁻¹, moving the atoms mostly perpendicular to c, with 59% of its kinetic energy on Bi, 20% on Te and 14% on O. A mode can be low because its atoms are heavy, so these shares needn't show which atom is held most loosely.", "A separate calculation of its harmonic spectrum, by frozen waves, found no imaginary mode at its own wavevectors.", "The remaining notes are on the crystal's structure and ground state.", "The ground state's band edges weren't searched for again with spin–orbit coupling, so its gap with that may be too wide."]}, "run_times": {"this_property": ["Drawing of randomly displaced supercells: 3 s on 4 vCPUs (AMD EPYC).", "r²SCAN+U single point, 44 runs (spin-polarised): from 30 s (180 atoms, 1 k-point) to 98 s (144 atoms, 4 k-points) on 16 vCPUs (AMD EPYC), summing to 42 min.", "PBEsol+U single point (36 atoms, 24 k-points, spin-polarised): 26 s on 4 vCPUs (AMD EPYC).", "PBEsol+U single point (36 atoms, 90 k-points, spin-polarised): 28 s on 16 vCPUs (AMD EPYC).", "PBEsol+U relaxation (36 atoms, 24 k-points, spin-polarised, 6 steps): 21 s on 16 vCPUs (AMD EPYC).", "PBEsol+U single point with band energies, 3 runs (36 atoms, 90 k-points, spin-polarised): from 30 s (bands at 20 k-points) to 69 s (bands at 75 k-points) on 16 vCPUs (AMD EPYC), summing to 2.4 min.", "PBEsol+U DFPT permittivity and Born charges with their ground state (36 atoms, 45 k-points, further k-points of its own for the field's response, spin-polarised): 3.4 min on 16 vCPUs (AMD EPYC).", "phono3py and FourPhonon, phonon Boltzmann transport with three-phonon scattering and randomly sampled four-phonon processes, after a fit of force constants to given forces (18 atoms, 405 three-phonon q-points): 3.6 min on 16 vCPUs (Intel Xeon).", "Together these used 14 vCPU-hours."]}}